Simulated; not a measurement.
{"material": "P-3m1 Ti₂O(0001) on Fd-3m Pd₁₃Te₃(111)", "family": "joints between two conductors", "design": {"substrate": "Pd13Te3", "film": "Ti2O", "fit": 1}, "method": "One abrupt interface between two stoichiometric slabs in vacuum, at 0 K, with the film strained to the substrate. Indices are on the axes of each space group's standard setting. Each crystal was relaxed beforehand in r²SCAN+rVV10 in VASP. The learned potential PET-MAD ranked its faces and endings, and with D3 chose the arrangement, and but for magnetic metals and some other magnets set the film's thinning and inner displacements and each slab's far face, which DFT holds as they are. r²SCAN+rVV10 in our DFT code (PAW, 480 eV, dipole correction) relaxed up to 6 Å on each side of the interface, and the same atoms of each slab alone, for up to three pairs of endings. The values are those of the pair with the highest work of separation less the cost of its two cuts, which is the potential's less what the bare slabs gain in DFT.", "check_against_measurements": {"summary": "The works were compared with published values for 30 pairs. The 6 pairs of solid elements, whose values rest on estimated surface energies, were 0.27 J/m² off (root mean square), but the 24 of a metal on a carbide, nitride or boride, mostly measured as liquid drops and then raised by 28% (the median by which the solid metals' calculated surface energies exceed their liquids' measured surface tensions), were 1.3 J/m² too high on average, and their differences hardly beat predicting none (1.15 against 1.26 J/m²). The work functions of 41 faces, nearly all of elements, were 0.31 eV off, and 0.11 eV too low on average. Works between other compounds, and the distance, are unchecked. About a fifth of the library was added after this comparison: most of its magnets, ordered alloys and semimetals, every crystal of over 24 atoms, and those with Pr, Nd or a noble gas.", "properties": {"work of separation": {"bar": "missed, with an error in a change of 1.18 J/m², against a bar of 0.45 and 1.44 for predicting no change", "least_change_taken_as_resolved": "1.45 J/m²"}, "contact potential": {"bar": "missed, with an error in a change of 0.41 eV, against a bar of 0.30 and 0.82 for predicting no change", "least_change_taken_as_resolved": "0.45 eV"}}}, "warnings": ["Only those faces of Pd₁₃Te₃ that have small cells were tried, so it may have one of lower energy.", "Nothing tests how far the two crystals would react in time, or whether this interface could be grown. Other faces, endings or oxygen contents can give very different values."], "substrate": {"formula": "Pd13Te3", "space_group": "Fd-3m", "lattice_lengths_A": [12.745, 12.745, 12.745], "face": "(111)", "cells_in_the_ending": 1, "outer_planes_before_relaxing": "Pd, Pd₄ at 1.0 Å, Pd₃Te at 1.8 Å, Pd₃Te at 2.8 Å (the cut goes through a plane of Pd₄, and leaves it partly filled, with Pd)", "on_the_relaxed_bare_face": "each element's outermost atom lies at a depth of 0.0 Å for Pd and 1.3 Å for Te", "bare_work_function_eV": 4.69}, "film": {"formula": "Ti2O", "space_group": "P-3m1", "lattice_lengths_A": [2.948, 2.948, 4.814], "face": "(0001)", "cells_in_the_ending": 1, "outer_planes_before_relaxing": "Ti, Ti at 2.2 Å", "on_the_relaxed_bare_face": "each element's outermost atom lies at a depth of 0.0 Å for Ti and 3.5 Å for O", "note": "The lattice lengths are the unstrained crystal's, and the bare levels the strained film's.", "bare_work_function_eV": 4.63}, "fit": "9 cells of Ti₂O(0001) on 1 of Pd₁₃Te₃(111), with [1-210] along [10-1], in 70.3 Å² and 145 atoms; the film is strained by +1.9% and +1.9% in the plane and −1.3% along its normal", "values": {"work_of_separation_J_per_m2": 4.45, "shortest_distance_across_A": 2.41, "contact_potential_eV": -0.06}, "standard_errors": {"work_of_separation_J_per_m2": 0.07, "contact_potential_eV": 0.01, "shortest_distance_across_A": 0.05}, "definitions": {"work_of_separation_J_per_m2": "The energy to part the interface into two relaxed slabs, with the film still strained.", "shortest_distance_across_A": "The shortest distance between an atom of the substrate and one of the film.", "contact_potential_eV": "The film's work function less the substrate's, on the bare faces that join.", "standard_errors": "Rough allowances for tied endings, a field in a slab, charge in r²SCAN's bands or a semimetal's gap on the k-mesh. They aren't statistical, and leave out the method's own error."}, "search": ["the learned potential PET-MAD, with D3's dispersion, relaxed 96 placings of 6 pairs of endings, and has a work of separation of 4.87 J/m² for this one", "Pd₁₃Te₃ ends, before relaxing and in one cell of its face, in Pd, Pd₄ at 1.0 Å, Pd₃Te at 1.8 Å, Pd₃Te at 2.8 Å (the cut goes through a plane of Pd₄, and leaves it partly filled, with Pd)", "Ti₂O ends, before relaxing and in one cell of its face, in Ti, Ti at 2.2 Å"], "other_endings": ["in the same DFT with Pd₁₃Te₃ ending in Pd₄, Pd₃Te at 0.8 Å, Pd₃Te at 1.8 Å, Pd₃Te at 2.8 Å, which ranks 0.10 J/m² behind: contact potential −0.03 eV and work of separation 4.32 J/m², with a bare work function of 4.66 eV for Pd₁₃Te₃ and Ti–Pd nearest across (its joined cell's furthest atom, of Pd, moved 0.75 Å)", "in the same DFT with Pd₁₃Te₃ ending in Pd₄, PdTe₃ at 0.9 Å, Pd₄ at 1.8 Å, Pd₄ at 2.9 Å, which ranks 0.71 J/m² behind: contact potential +0.03 eV and work of separation 3.70 J/m², with a bare work function of 4.60 eV for Pd₁₃Te₃ and Ti–Pd nearest across (its joined cell's furthest atom, of Pd, moved 0.81 Å)", "another pair of endings ties with the first, in this ranking or in the potential's alone, so its values could have come first"], "bonding": "shortest distance across 2.41 Å (Ti–Pd, the film's atom first); contacts within 1.17 times their covalent radii and 0.7 Å of both atoms' shortest: Ti–Pd 34.1 per nm² at 2.41–3.37 Å, Ti–Te 4.3 per nm² at 3.00–3.27 Å", "structure": {"cell_A": [[9.012, 0.0, 0.0], [-4.506, 7.804, 0.0], [0.0, 0.0, 43.2]], "symbols": "Pd Pd Pd Pd Te Te Te Pd Pd Pd Pd Pd Pd Pd Pd Pd Pd Pd Te Pd Pd Pd Te Te Pd Pd Pd Pd Pd Pd Pd Pd Pd Pd Pd Pd Te Te Te Pd Pd Pd Pd Pd Pd Pd Pd Pd Pd Pd Te Pd Pd Pd Te Te Pd Pd Pd Pd Pd Pd Pd Pd O Ti Ti O Ti Ti O Ti Ti O Ti Ti O Ti Ti O Ti Ti O Ti Ti O Ti Ti O Ti Ti O Ti Ti O Ti Ti O Ti Ti O Ti Ti O Ti Ti O Ti Ti O Ti Ti O Ti Ti O Ti Ti O Ti Ti O Ti Ti O Ti Ti O Ti Ti O Ti Ti O Ti Ti O Ti Ti O Ti Ti O Ti Ti", "substrate_atoms": 64, "positions_from_the_learned_potential_A": [[-2.19, 6.48, 7.58], [0.0, 2.68, 7.58], [2.2, 6.48, 7.58], [0.0, 0.01, 8.34], [2.29, 3.89, 8.18], [6.73, 3.89, 8.18], [4.51, 0.04, 8.18], [6.69, 1.35, 8.94], [4.51, 5.13, 8.95], [2.33, 1.35, 8.94], [0.0, 5.21, 9.07], [-2.43, 6.61, 10.18], [2.43, 6.61, 10.18], [0.0, 2.4, 10.18], [4.51, 2.6, 10.15], [-0.0, 7.7, 10.81], [2.16, 3.96, 10.81], [-2.15, 3.96, 10.81], [0.0, 0.0, 10.96], [6.75, 1.31, 11.84], [2.27, 1.31, 11.84], [4.51, 5.19, 11.84], [0.0, 5.2, 11.84], [4.51, 2.6, 12.77], [0.0, 2.73, 12.86], [-2.14, 6.44, 12.86], [2.14, 6.44, 12.86], [0.0, 0.0, 13.45], [2.44, 3.79, 13.61], [6.57, 3.79, 13.61], [4.51, 0.22, 13.61], [-0.0, 5.2, 14.61], [6.87, 1.23, 14.7], [4.51, 5.34, 14.7], [2.14, 1.23, 14.7], [4.51, 2.6, 15.52], [-2.25, 6.5, 15.52], [2.25, 6.5, 15.52], [-0.0, 2.6, 15.52], [2.13, 4.01, 16.38], [0.03, 7.64, 16.42], [-2.16, 3.96, 16.42], [0.02, 0.01, 16.2], [6.64, 1.36, 17.53], [2.48, 1.43, 17.33], [4.49, 5.07, 17.58], [-0.04, 5.15, 17.72], [0.03, 2.5, 18.19], [-2.28, 6.6, 18.23], [2.18, 6.52, 18.22], [4.54, 2.6, 18.25], [2.32, 3.93, 19.25], [6.68, 3.78, 19.4], [4.53, 0.12, 19.44], [4.41, 7.71, 18.77], [-0.27, 5.31, 20.29], [4.71, 5.17, 20.71], [6.54, 1.46, 20.96], [1.96, 1.33, 19.93], [4.06, 2.55, 20.97], [-2.22, 6.83, 21.03], [2.12, 6.05, 20.94], [-0.0, 2.8, 20.95], [8.8, 0.1, 21.3], [3.79, 7.73, 35.62], [0.79, 0.8, 34.76], [-3.72, 6.87, 32.42], [3.79, 7.73, 31.19], [0.79, 0.8, 29.92], [-3.71, 6.87, 27.71], [3.8, 7.74, 26.47], [0.76, 0.78, 25.19], [-3.67, 6.65, 23.13], [0.79, 2.53, 35.62], [2.29, 3.4, 34.76], [2.29, 1.66, 32.42], [0.79, 2.53, 31.19], [2.29, 3.4, 29.92], [2.29, 1.67, 27.68], [0.79, 2.55, 26.41], [2.28, 3.35, 25.1], [2.16, 1.56, 22.69], [2.29, 5.13, 35.62], [3.79, 6.0, 34.76], [3.79, 4.26, 32.42], [2.29, 5.13, 31.19], [3.79, 6.0, 29.92], [3.8, 4.25, 27.69], [2.28, 5.09, 26.43], [3.78, 5.98, 25.25], [3.71, 4.29, 22.9], [-2.22, 7.73, 35.62], [3.79, 0.8, 34.76], [-0.71, 6.87, 32.42], [-2.22, 7.73, 31.19], [3.79, 0.8, 29.92], [-0.71, 6.87, 27.7], [-2.21, 7.73, 26.42], [3.76, 0.8, 25.13], [-0.59, 6.8, 22.93], [3.79, 2.53, 35.62], [5.29, 3.4, 34.76], [5.3, 1.66, 32.42], [3.79, 2.53, 31.19], [5.29, 3.4, 29.92], [5.29, 1.67, 27.7], [3.8, 2.54, 26.4], [5.34, 3.46, 25.1], [5.23, 1.68, 23.03], [5.29, 5.13, 35.62], [-2.22, 6.0, 34.76], [-2.21, 4.26, 32.42], [5.29, 5.13, 31.19], [-2.22, 6.0, 29.92], [-2.21, 4.27, 27.7], [5.31, 5.13, 26.45], [-2.16, 5.98, 25.18], [-2.21, 4.21, 22.44], [0.79, 7.73, 35.62], [6.79, 0.8, 34.76], [2.29, 6.87, 32.42], [0.79, 7.73, 31.19], [6.8, 0.8, 29.92], [2.29, 6.87, 27.71], [0.75, 7.75, 26.44], [6.77, 0.83, 25.29], [2.42, 7.05, 23.1], [6.79, 2.53, 35.62], [-0.72, 3.4, 34.76], [-0.71, 1.66, 32.42], [6.8, 2.53, 31.19], [-0.71, 3.4, 29.92], [-0.71, 1.67, 27.7], [6.79, 2.58, 26.44], [-0.72, 3.46, 25.16], [-0.81, 1.76, 23.13], [-0.72, 5.13, 35.62], [0.79, 6.0, 34.76], [0.79, 4.26, 32.42], [-0.71, 5.13, 31.19], [0.79, 6.0, 29.92], [0.8, 4.26, 27.7], [-0.68, 5.15, 26.43], [0.83, 6.02, 25.18], [0.8, 4.34, 22.91]], "relaxed_positions_A": [[-2.19, 6.48, 7.58], [0.0, 2.68, 7.58], [2.2, 6.48, 7.58], [0.0, 0.01, 8.34], [2.29, 3.89, 8.18], [6.73, 3.89, 8.18], [4.51, 0.04, 8.18], [6.69, 1.35, 8.94], [4.51, 5.13, 8.95], [2.33, 1.35, 8.94], [0.0, 5.21, 9.07], [-2.43, 6.61, 10.18], [2.43, 6.61, 10.18], [0.0, 2.4, 10.18], [4.51, 2.6, 10.15], [-0.0, 7.7, 10.81], [2.16, 3.96, 10.81], [-2.15, 3.96, 10.81], [0.0, 0.0, 10.96], [6.75, 1.31, 11.84], [2.27, 1.31, 11.84], [4.51, 5.19, 11.84], [0.0, 5.2, 11.84], [4.51, 2.6, 12.77], [0.0, 2.73, 12.86], [-2.14, 6.44, 12.86], [2.14, 6.44, 12.86], [0.0, 0.0, 13.45], [2.44, 3.79, 13.61], [6.57, 3.79, 13.61], [4.51, 0.22, 13.61], [0.0, 5.2, 14.61], [6.87, 1.23, 14.7], [4.51, 5.34, 14.7], [2.14, 1.23, 14.7], [4.51, 2.6, 15.52], [-2.25, 6.5, 15.52], [2.25, 6.5, 15.52], [0.0, 2.6, 15.52], [2.19, 3.98, 16.29], [0.04, 7.57, 16.46], [-2.12, 3.98, 16.4], [-0.02, 0.03, 16.21], [6.62, 1.38, 17.46], [2.52, 1.41, 17.36], [4.56, 5.07, 17.57], [0.07, 5.03, 17.76], [0.04, 2.37, 18.18], [-2.1, 6.56, 18.23], [2.19, 6.58, 18.26], [4.58, 2.59, 18.3], [2.36, 3.89, 19.02], [6.76, 3.79, 19.34], [4.59, 0.16, 19.51], [4.55, 7.53, 18.77], [-0.28, 5.36, 20.35], [4.88, 5.14, 20.84], [6.49, 1.62, 21.02], [1.91, 1.42, 19.98], [3.95, 2.61, 21.05], [-2.2, 6.97, 21.08], [2.23, 5.71, 21.01], [-0.04, 2.81, 20.97], [8.59, 0.03, 21.25], [3.75, 7.74, 35.68], [0.75, 0.8, 34.82], [-3.75, 6.88, 32.48], [3.75, 7.74, 31.25], [0.75, 0.8, 29.98], [-3.76, 6.88, 27.76], [3.76, 7.74, 26.52], [0.73, 0.79, 25.23], [-3.76, 6.76, 23.12], [0.75, 2.54, 35.68], [2.25, 3.41, 34.82], [2.25, 1.67, 32.48], [0.75, 2.54, 31.25], [2.25, 3.41, 29.98], [2.25, 1.68, 27.75], [0.74, 2.55, 26.47], [2.24, 3.37, 25.14], [2.15, 1.58, 22.8], [2.25, 5.14, 35.68], [3.75, 6.01, 34.82], [3.76, 4.27, 32.48], [2.25, 5.14, 31.25], [3.75, 6.01, 29.98], [3.75, 4.27, 27.75], [2.24, 5.11, 26.49], [3.73, 6.0, 25.26], [3.68, 4.31, 22.95], [-2.26, 7.74, 35.68], [3.75, 0.8, 34.82], [-0.75, 6.88, 32.48], [-2.25, 7.74, 31.25], [3.75, 0.8, 29.98], [-0.76, 6.88, 27.75], [-2.25, 7.73, 26.48], [3.72, 0.81, 25.18], [-0.68, 6.85, 23.0], [3.75, 2.54, 35.68], [5.25, 3.41, 34.82], [5.26, 1.67, 32.48], [3.75, 2.54, 31.25], [5.26, 3.41, 29.98], [5.24, 1.68, 27.75], [3.75, 2.55, 26.46], [5.27, 3.45, 25.14], [5.19, 1.69, 23.05], [5.25, 5.14, 35.68], [-2.26, 6.01, 34.82], [-2.25, 4.27, 32.48], [5.26, 5.14, 31.25], [-2.25, 6.01, 29.98], [-2.26, 4.28, 27.75], [5.26, 5.14, 26.48], [-2.23, 5.98, 25.18], [-2.26, 4.21, 22.68], [0.75, 7.74, 35.68], [6.76, 0.8, 34.82], [2.25, 6.88, 32.48], [0.75, 7.74, 31.25], [6.76, 0.8, 29.98], [2.24, 6.88, 27.76], [0.72, 7.75, 26.5], [6.74, 0.82, 25.29], [2.31, 7.01, 23.08], [6.76, 2.54, 35.68], [-0.75, 3.41, 34.82], [-0.75, 1.67, 32.48], [6.76, 2.54, 31.25], [-0.75, 3.41, 29.98], [-0.76, 1.68, 27.76], [6.75, 2.57, 26.49], [-0.76, 3.45, 25.18], [-0.8, 1.71, 23.12], [-0.75, 5.14, 35.68], [0.75, 6.01, 34.82], [0.75, 4.27, 32.48], [-0.75, 5.14, 31.25], [0.75, 6.01, 29.98], [0.75, 4.27, 27.75], [-0.74, 5.15, 26.48], [0.78, 6.02, 25.21], [0.75, 4.32, 22.96]], "largest_force_eV_per_A": 0.039}, "run_times": ["structure search with the learned potential PET-MAD and D3 (145 atoms): 263 s on 16 vCPUs (AMD EPYC).", "r²SCAN+rVV10 relaxation of a slab in our DFT code, 7 runs (64 to 145 atoms): 23 to 684 s each on 16 vCPUs (AMD EPYC, Intel Xeon).", "r²SCAN+rVV10 single point of a slab in our DFT code, 7 runs (64 to 145 atoms): 36 to 622 s each on 16 vCPUs (AMD EPYC, Intel Xeon)."]}